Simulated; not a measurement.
{"material": "amorphous SiO₂/largely crystalline HfO₂ with an oxide layer of 50% Sc and 50% Te", "family": "dipole layers between amorphous silica and largely crystalline hafnia", "design": {"dopant": "Sc", "codopant": "Te", "share": 50}, "added_cations_1e14_per_cm2": {"Sc": 3.63, "Te": 3.63}, "method": "Learned potentials made this structure. NEP89 quenched the two films, and PET-MAD relaxed them, and then, with every mass set to 25 u, melted the middle of the stack at 5000 K, held it at 3200 K for 4.5 ps, cooled it to 1400 K in 9 ps and then to 100 K, and relaxed it. r²SCAN at 500 eV (PAW, Γ point, dipole correction) then relaxed it for up to 12 steps, towards 0.12 eV/Å. Atoms tagged 0 stayed where the potentials put them, and those tagged 2 moved as one body. The undoped stacks' and crystalline oxides' values were calculated beforehand in the DFT code, with the same PAW files. A threshold shift is the vacuum step of a blank, which is the same stack with a layer of HfO₂, less this stack's.", "check_against_measurements": "This method missed its check: for six elements, differences between mean shifts were 0.32 V off, where 0.25 was allowed and predicting no change gives 0.44. That supports a large change's direction, and not its size. The other quantities are unchecked. Measured with Sc alone, in other stacks: −0.05 V for a whole film of its oxide, with fixed charge taken out (Adachi et al., ECS Transactions 11(4), 157, 2007). No measured shift was compared for Te.", "limits": "There is no silicon channel, gate metal or fixed charge, and the layer was put at the interface by hand. The potentials have no explicit long-range electrostatics. PET-MAD's energies favour large dipoles more than r²SCAN's do, so it probably exaggerates differences between layers. The slab's free faces can set its gap. The melt's height is fixed by an assumed volume for each oxide, which the added thickness mostly repeats.", "note": "This is one small glass. Its step scatters from glass to glass by 0.6 to 1.2 V, depending on the layer, so only the mean of many is a prediction. A state's shares are as the DFT code divides it among the atoms, and another division would give other shares.", "zero_of_the_shifts": "The blank only adds HfO₂ to HfO₂, which should shift nothing, yet its vacuum step lies 0.26 ± 0.05 V from that of the stack with no layer, for an unknown cause. So the zero of these shifts is unsure by about that much, and those from the blank were mostly more negative than the measured ones.", "threshold_shift_of_all_cells_V": {"mean": -0.511, "standard_error": 0.065, "cells": 126, "mean_from_the_stack_with_no_layer": -0.248}, "r2SCAN": {"vacuum_step_hafnia_less_silica_eV": -0.817, "slab_gap_eV": 3.422, "highest_filled_state_shares": {"O": 0.73, "Si": 0.01, "Hf": 0.03, "Sc": 0.01, "Te": 0.22}, "lowest_empty_state_shares": {"O": 0.42, "Si": 0.02, "Hf": 0.02, "Sc": 0.02, "Te": 0.52}, "threshold_shift_V": -0.885, "largest_force_left_eV_per_angstrom": 0.096, "dopants": {"Sc": {"effective_coordination_number": 4.33, "oxygen_bond_angstrom": 2.049, "share_of_its_oxygens_on_Si": 0.77, "share_of_its_oxygens_on_Hf": 0.23}, "Te": {"effective_coordination_number": 3.1, "oxygen_bond_angstrom": 1.915, "share_of_its_oxygens_on_Si": 0.5, "share_of_its_oxygens_on_Hf": 0.33}}, "Si_O_Si_bridges": 38, "oxygens_on_one_Si": 19, "O_O_bonds": 0}, "structure_from_the_learned_potentials": {"cell_angstrom": [10.5, 10.5, 29.0], "elements": "O O O O O Si Si Si Si O Si Si O O O O O O O O Si Si O O Si Si O O O O Si O O Si Si O O Si O O Si Si Si Si O Si O O O O O O Si Si O O O Si O O O O O Si O O O O O Si O O Hf O Hf Hf Hf Hf O O O O O O O O O O O Hf O O O O O O O O O O O O O O Hf Hf Hf O O O O O Hf Hf Hf O O O O O Hf Hf Hf Hf Hf Hf O Hf O Hf Hf O O O O O Hf Hf O O Hf O O O O Sc Sc O O Sc O Te O O O O Te O O O O Te O O Sc Te", "tags": "0110100111100100111001010110001111000011111110111000011100000000001110012211112111212112212221211212122112122121212112121221222211221111212221121111111111111111111111", "positions_angstrom": [[1.5, 6.109, 8.41], [0.418, 5.713, 14.617], [0.885, 9.738, 10.6], [9.453, 1.032, 5.083], [2.948, 6.61, 14.718], [4.208, 8.184, 6.088], [9.647, 2.476, 5.878], [1.41, 6.83, 15.285], [0.524, 8.29, 11.184], [3.714, 9.348, 10.374], [8.534, 4.039, 8.984], [3.072, 6.487, 8.276], [7.533, 4.379, 7.779], [9.695, 5.126, 8.9], [8.498, 3.562, 5.464], [2.8, 2.696, 7.402], [1.921, 1.404, 9.538], [8.148, 8.964, 10.345], [8.712, 9.01, 14.758], [9.347, 2.106, 7.441], [7.524, 4.675, 6.192], [0.461, 4.698, 13.352], [7.769, 8.031, 7.521], [6.898, 4.236, 12.579], [6.704, 9.218, 7.551], [10.495, 6.518, 8.681], [10.136, 8.412, 12.539], [3.265, 4.152, 5.317], [8.193, 6.123, 5.808], [9.105, 8.671, 5.281], [2.843, 2.805, 16.819], [2.25, 1.783, 15.71], [9.645, 0.739, 9.469], [8.136, 4.979, 13.367], [9.963, 10.041, 5.594], [0.976, 9.902, 5.075], [5.645, 8.907, 6.366], [2.952, 1.328, 8.266], [8.197, 0.491, 12.391], [4.161, 3.552, 12.729], [10.15, 9.073, 14.046], [3.494, 7.832, 10.934], [0.58, 0.753, 10.212], [5.599, 3.739, 13.448], [5.562, 0.271, 16.302], [2.338, 2.895, 5.845], [0.398, 1.64, 11.585], [3.64, 6.725, 9.756], [8.278, 3.092, 10.137], [3.351, 7.867, 7.441], [0.69, 3.065, 5.713], [9.98, 10.101, 7.216], [4.397, 5.188, 5.956], [4.933, 10.157, 9.664], [5.794, 9.064, 8.87], [7.819, 6.406, 14.041], [5.934, 4.643, 5.752], [2.359, 10.478, 5.69], [3.961, 5.355, 7.524], [3.424, 9.337, 5.268], [2.252, 0.192, 7.322], [2.692, 1.472, 5.095], [4.458, 0.77, 8.53], [8.807, 7.499, 6.414], [10.143, 7.243, 7.278], [4.354, 6.725, 5.341], [10.358, 7.369, 10.036], [1.89, 4.875, 12.647], [3.414, 3.861, 15.648], [9.003, 0.622, 7.998], [7.481, 0.161, 7.568], [1.988, 7.682, 11.568], [3.907, 5.033, 23.497], [5.057, 3.282, 23.921], [8.156, 8.593, 19.806], [5.598, 3.382, 18.636], [0.183, 7.039, 18.337], [0.124, 3.084, 18.507], [10.306, 3.292, 23.925], [1.581, 10.323, 20.349], [4.471, 7.314, 12.087], [1.489, 3.324, 20.258], [2.614, 3.29, 23.872], [4.034, 6.696, 19.972], [5.377, 5.034, 22.108], [6.757, 3.217, 20.288], [9.453, 1.323, 18.287], [5.376, 8.535, 22.105], [10.303, 10.291, 23.92], [5.571, 10.166, 18.365], [7.861, 10.29, 23.871], [7.903, 8.539, 21.914], [5.378, 1.537, 22.103], [5.886, 0.254, 10.842], [2.612, 10.287, 23.868], [9.309, 6.946, 20.015], [5.903, 6.813, 16.481], [2.656, 1.542, 21.913], [1.988, 3.851, 17.796], [2.654, 8.541, 21.908], [4.356, 8.47, 18.231], [5.054, 10.286, 23.918], [5.051, 6.784, 23.92], [9.297, 10.274, 20.27], [0.225, 10.292, 18.814], [1.242, 10.292, 22.395], [2.862, 1.632, 19.79], [7.905, 5.038, 21.916], [10.302, 6.788, 23.921], [7.066, 5.019, 18.453], [7.86, 6.792, 23.871], [6.716, 10.247, 20.187], [6.495, 3.286, 22.396], [8.092, 1.482, 19.826], [1.245, 3.292, 22.397], [4.066, 3.369, 20.036], [6.785, 6.877, 20.249], [7.906, 1.541, 21.914], [8.426, 3.92, 14.602], [7.864, 3.289, 23.872], [2.841, 4.997, 19.683], [3.904, 8.535, 23.494], [9.155, 8.539, 23.499], [8.472, 5.09, 19.932], [6.491, 6.786, 22.396], [9.158, 5.038, 23.5], [2.61, 6.791, 23.864], [3.91, 1.536, 23.496], [1.548, 6.712, 20.029], [5.599, 6.852, 18.583], [6.493, 10.287, 22.395], [0.126, 8.541, 22.109], [4.033, 10.474, 19.669], [4.413, 5.114, 18.057], [9.523, 8.746, 18.197], [6.148, 3.302, 16.562], [9.158, 1.541, 23.5], [2.939, 8.517, 19.749], [0.128, 1.544, 22.109], [2.656, 5.036, 21.911], [1.24, 6.79, 22.392], [5.236, 5.125, 14.275], [9.26, 3.464, 16.977], [0.126, 5.04, 22.107], [0.603, 3.112, 13.832], [4.316, 5.674, 15.975], [7.692, 7.582, 15.669], [3.97, 2.149, 17.841], [5.847, 2.268, 14.181], [3.657, 5.762, 12.972], [0.813, 8.308, 14.896], [9.635, 1.641, 13.017], [6.884, 8.594, 18.177], [1.508, 6.559, 16.856], [9.094, 6.54, 16.761], [1.461, 1.407, 18.354], [6.734, 1.655, 15.813], [6.639, 1.528, 18.336], [10.208, 5.077, 18.762], [0.071, 0.192, 13.882], [1.523, 8.718, 18.381], [8.114, 4.793, 16.397], [9.557, 4.914, 12.531], [9.261, 3.177, 20.051], [2.615, 2.833, 14.072], [7.155, 9.503, 11.727]]}, "structure_after_r2SCAN": {"cell_angstrom": [10.5, 10.5, 29.0], "elements": "O O O O O Si Si Si Si O Si Si O O O O O O O O Si Si O O Si Si O O O O Si O O Si Si O O Si O O Si Si Si Si O Si O O O O O O Si Si O O O Si O O O O O Si O O O O O Si O O Hf O Hf Hf Hf Hf O O O O O O O O O O O Hf O O O O O O O O O O O O O O Hf Hf Hf O O O O O Hf Hf Hf O O O O O Hf Hf Hf Hf Hf Hf O Hf O Hf Hf O O O O O Hf Hf O O Hf O O O O Sc Sc O O Sc O Te O O O O Te O O O O Te O O Sc Te", "tags": "0110100111100100111001010110001111000011111110111000011100000000001110012211112111212112212221211212122112122121212112121221222211221111212221121111111111111111111111", "positions_angstrom": [[1.5, 6.109, 8.41], [0.728, 5.818, 14.782], [0.903, 9.885, 10.736], [9.453, 1.032, 5.083], [3.223, 6.795, 14.858], [4.208, 8.184, 6.088], [9.647, 2.476, 5.878], [1.669, 7.019, 15.381], [0.584, 8.39, 11.214], [3.764, 9.378, 10.381], [8.479, 4.165, 9.059], [3.072, 6.487, 8.276], [7.533, 4.379, 7.779], [9.626, 5.264, 8.99], [8.498, 3.562, 5.464], [2.8, 2.696, 7.402], [1.909, 1.446, 9.518], [8.102, 8.974, 10.513], [8.963, 9.27, 14.833], [9.347, 2.106, 7.441], [7.524, 4.675, 6.192], [0.726, 4.84, 13.478], [7.769, 8.031, 7.521], [7.189, 4.411, 12.784], [6.704, 9.218, 7.551], [10.513, 6.59, 8.71], [10.223, 8.46, 12.588], [3.265, 4.152, 5.317], [8.193, 6.123, 5.808], [9.105, 8.671, 5.281], [3.104, 3.119, 17.05], [2.463, 2.077, 15.977], [9.632, 0.736, 9.474], [8.425, 5.215, 13.512], [9.963, 10.041, 5.594], [0.976, 9.902, 5.075], [5.645, 8.907, 6.366], [2.952, 1.328, 8.266], [8.368, 0.665, 12.327], [4.458, 3.674, 13.014], [10.361, 9.2, 14.049], [3.539, 7.857, 10.931], [0.561, 0.854, 10.231], [5.912, 3.912, 13.699], [5.883, 0.558, 16.548], [2.338, 2.895, 5.845], [0.361, 1.861, 11.517], [3.652, 6.748, 9.748], [8.234, 3.194, 10.191], [3.351, 7.867, 7.441], [0.69, 3.065, 5.713], [9.98, 10.101, 7.216], [4.397, 5.188, 5.956], [4.976, 10.191, 9.677], [5.831, 9.087, 8.89], [8.078, 6.658, 14.139], [5.934, 4.643, 5.752], [2.359, 10.478, 5.69], [3.961, 5.355, 7.524], [3.424, 9.337, 5.268], [2.252, 0.192, 7.322], [2.692, 1.472, 5.095], [4.458, 0.77, 8.53], [8.807, 7.499, 6.414], [10.143, 7.243, 7.278], [4.354, 6.725, 5.341], [10.427, 7.535, 10.005], [2.173, 5.031, 12.804], [3.67, 4.121, 15.839], [9.003, 0.622, 7.998], [7.481, 0.161, 7.568], [2.038, 7.759, 11.558], [4.2, 5.392, 23.711], [5.35, 3.641, 24.136], [8.448, 8.949, 20.018], [5.881, 3.749, 18.843], [0.469, 7.403, 18.498], [0.41, 3.458, 18.734], [10.6, 3.651, 24.14], [1.863, 10.668, 20.555], [4.563, 7.385, 12.065], [1.775, 3.689, 20.475], [2.908, 3.649, 24.087], [4.341, 7.037, 20.183], [5.67, 5.392, 22.322], [7.032, 3.545, 20.494], [9.738, 1.693, 18.509], [5.669, 8.894, 22.32], [10.596, 10.65, 24.135], [5.842, 10.492, 18.598], [8.155, 10.648, 24.086], [8.197, 8.898, 22.128], [5.671, 1.896, 22.317], [5.926, 0.347, 10.83], [2.905, 10.646, 24.083], [9.616, 7.321, 20.216], [6.171, 7.141, 16.654], [2.949, 1.901, 22.128], [2.284, 4.206, 18.013], [2.947, 8.9, 22.123], [4.636, 8.814, 18.458], [5.347, 10.644, 24.133], [5.345, 7.142, 24.135], [9.589, 10.633, 20.477], [0.507, 10.649, 19.022], [1.535, 10.651, 22.61], [3.15, 1.986, 20.014], [8.198, 5.397, 22.13], [10.596, 7.147, 24.136], [7.354, 5.372, 18.665], [8.153, 7.151, 24.086], [7.005, 10.622, 20.392], [6.789, 3.645, 22.61], [8.388, 1.848, 20.043], [1.539, 3.651, 22.612], [4.353, 3.728, 20.244], [7.087, 7.223, 20.458], [8.2, 1.9, 22.129], [8.782, 4.24, 14.791], [8.157, 3.648, 24.087], [3.136, 5.353, 19.9], [4.198, 8.894, 23.708], [9.448, 8.897, 23.714], [8.752, 5.477, 20.143], [6.785, 7.144, 22.611], [9.451, 5.397, 23.714], [2.904, 7.149, 24.079], [4.203, 1.894, 23.711], [1.844, 7.063, 20.201], [5.893, 7.195, 18.778], [6.786, 10.646, 22.61], [0.42, 8.9, 22.324], [4.313, 10.825, 19.894], [4.698, 5.461, 18.249], [9.8, 9.103, 18.391], [6.384, 3.628, 16.776], [9.452, 1.9, 23.715], [3.217, 8.862, 19.958], [0.421, 1.903, 22.324], [2.949, 5.394, 22.126], [1.534, 7.148, 22.607], [5.545, 5.336, 14.46], [9.622, 3.827, 17.149], [0.419, 5.398, 22.322], [0.846, 3.228, 13.864], [4.632, 5.92, 16.154], [7.911, 7.858, 15.732], [4.25, 2.483, 18.062], [6.242, 2.489, 14.462], [3.932, 5.875, 13.141], [1.058, 8.452, 14.86], [9.796, 1.752, 13.07], [7.154, 8.93, 18.41], [1.722, 6.912, 16.974], [9.357, 6.87, 16.843], [1.75, 1.774, 18.584], [7.06, 1.966, 16.169], [6.949, 1.882, 18.507], [10.472, 5.453, 18.949], [0.318, 0.293, 13.768], [1.814, 9.07, 18.578], [8.458, 5.114, 16.552], [9.835, 5.125, 12.651], [9.54, 3.555, 20.266], [2.851, 3.017, 14.294], [7.191, 9.715, 11.848]]}, "run_times": ["melt and quench of 2 cells with the learned potential PET-MAD, 64 runs (166 atoms): 2,055 to 4,814 s each on 4 vCPUs (AMD EPYC, Intel Xeon).", "r²SCAN relaxation, 128 runs (166 atoms): 116 to 928 s each on 16 vCPUs (AMD EPYC, Intel Xeon).", "HSE06 single point, 4 runs (166 atoms): 445 to 542 s each on 16 vCPUs (AMD EPYC)."]}